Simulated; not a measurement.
{"formula": "MoAs2", "space_group": "C2/m", "property": "relaxed structure and formation energy", "method": {"name": "r²SCAN", "program": "dft", "known_error": "On compounds other than oxides and halides in our tests, it missed measured formation enthalpies by 0.06 eV per atom and volumes by 1.6% on average. Its competing phases and elements may have used any of our builds. Put on one zero, their energies agreed within 0.13 meV per atom in nine of ten, but about one magnetic run in fifty ended in another state."}, "notes": ["A learned potential took the relaxation's first steps, and DFT finished it. No distortion of lower symmetry was looked for, except any that an order of spins or orbitals brings, so the crystal may be unstable against one.", "The hull is built from a list of measured and predicted phases of these elements, in the same method. Most of those were relaxed by a learned potential and then loosely by DFT, which in a few left the potential's cell as it was.", "In our tests the cohesive energies of 22 transition metals missed by 0.4 eV per atom on average, and a compound carries its elements' errors in proportion.", "The states at the Fermi level are averaged over about 0.1 eV.", "A label such as As1 counts that element's sites, in the structure's order.", "The formation energy is relative to bcc Mo and black As (not its usual form)."], "caution": "Some of these results are doubtful; see the notes after them.", "values": {"formation_energy_eV_per_atom": -0.267, "energy_above_hull_meV_per_atom": 0, "cohesive_energy_eV_per_atom": 4.06, "band_gap_eV": 0.0, "states_at_fermi_level_per_eV_per_atom": 0.32, "unenhanced_sommerfeld_coefficient_mJ_per_K2_per_mol_of_atoms": 0.74, "density_g_per_cm3": 8.02, "volume_Å3_per_atom": 16.96, "magnetic_order": "none", "dimensions_of_bonding": 3, "is_polar": false, "nearest_neighbours_Å": {"As–As": 2.44, "Mo–As": 2.58}, "neighbours": {"Mo": "8 As at 2.58 to 2.73 Å and 3 Mo (1 at 3.01 and 2 at 3.33 Å)", "As1": "3 As (1 at 2.44 and 2 at 2.74 Å) and 3 Mo (2 at 2.58 and 1 at 2.59 Å)", "As2": "5 Mo (2 at 2.62, 1 at 2.71 and 2 at 2.73 Å) and 3 As (1 at 2.92 and 2 at 2.95 Å)"}, "lowest_mixture_of_other_formulas": [{"formula": "Mo2As3", "space_group": "C2/m", "share_of_atoms": 0.833, "formation_energy_eV_per_atom": -0.299, "structure_is_from": "the Materials Project"}, {"formula": "As", "share_of_atoms": 0.167}], "energy_above_that_mixture_meV_per_atom": -18}, "measured": ["Measured at an unlisted temperature, in space group C2: a = 9.067 Å, b = 3.300 Å, c = 7.718 Å and β = 119.35° (Nature (London) 206, 502, 1965; COD 1528382). The relaxed volume is 1.1% larger. The relaxed crystal is more symmetric than the measured one: its cell's shape differs by strains of up to 0.5%, and its atoms are displaced by up to 0.06 Å.", "Measured: band gap 0 eV (a metal, no gap).", "Measured on MoAs2 (C2): volume 16.77 Å³/atom (diffraction)."], "structure": {"cell": {"a": 9.066, "b": 3.328, "c": 7.74, "beta": 119.33}, "sites": [["Mo", "4i", 0.1542, 0, 0.2022], ["As", "4i", 0.1457, 0, 0.5316], ["As", "4i", 0.4031, 0, 0.1049]], "relaxed_in": "r²SCAN", "before_relaxation": {"source": "a calculated one from the Alexandria database", "space_group": "C2/m", "cell": {"a": 9.157, "b": 3.327, "c": 7.765, "beta": 119.1}, "sites": [["Mo", "4i", 0.1533, 0, 0.2015], ["As", "4i", 0.1464, 0, 0.5327], ["As", "4i", 0.4023, 0, 0.1062]]}}, "notes_on_the_results": {"notes": ["Through its 8 As, Mo shares faces with 3 Mo, edges with 6 Mo, and corners with 4 Mo.", "Learned potentials relaxed some other structures of this formula and put them higher, and DFT didn't calculate them, so one may still be lower. The nearest is in space group Cmc2_1, and is estimated to lie about 25 meV per atom higher.", "The relaxed crystal is itself among the listed phases, one from the Materials Project, and the Materials Project or the COD lists a sample in its space group.", "No lower state came from starting with parallel spins."]}, "run_times": {"relaxation_and_ground_state": ["The learned potential PET-MAD, first guess at the structure, which DFT may not use (6 atoms): 16 s on 4 vCPUs (AMD EPYC).", "r²SCAN single point, 5 runs (6 atoms): from 10 s (384 k-points, light settings) to 23 s (900 k-points) on 4 vCPUs (AMD EPYC), summing to 77 s.", "r²SCAN relaxation (6 atoms, 400 k-points, 8 steps): 13 s on 16 vCPUs (AMD EPYC).", "r²SCAN single point with band energies (6 atoms, 480 k-points, bands at 590 k-points): 10 s on 16 vCPUs (AMD EPYC).", "Together these used 12 vCPU-minutes."]}}